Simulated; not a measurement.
{"formula": "Tl2PuBrCl4", "space_group": "R-3m", "property": "refractive index and optical absorption", "method": {"name": "r²SCAN+rVV10 by independent particles, moved to HSE06's gap, without excitons, local fields, phonons or spin–orbit coupling", "program": "dft", "known_error": "We have no test on magnets, and in our tests on 54 other crystals with direct gaps over 1.2 eV, it missed the refractive index measured below the gap by 3% on average."}, "notes": ["Spin–orbit coupling, which is left out, splits a partly filled f shell, and may change the gap and this spectrum markedly.", "The onsets share the error of HSE06's gap. We have no test on such magnets, and in our tests on four magnetic dioxides of actinides HSE06 missed the measured gap by 0.3 eV on average.", "The remaining notes are on the crystal's structure and ground state.", "A partly filled 5f shell has several states in r²SCAN, and a calculation can end in one that is up to 0.1 eV per atom above the lowest, with another gap and another ranking of the magnetic orders.", "r²SCAN puts the filled 5f levels of plutonium too high and the empty ones too low, so the real gap may be much wider than r²SCAN's, as it was by 1.5 to 2 eV in our tests of three dioxides.", "r²SCAN+rVV10 can choose the wrong magnetic order, or give one to a crystal that really has none."], "caution": "Some of these results are doubtful; see the notes after them.", "structure": {"cell": {"a": 4.891, "c": 35.386}, "sites": [["Tl", "6c", 0, 0, 0.2161], ["Pu", "3a", 0, 0, 0], ["Br", "3b", 0, 0, 0.5], ["Cl", "6c", 0, 0, 0.0765], ["Cl", "6c", 0, 0, 0.3532]], "relaxed_in": "r²SCAN+rVV10", "starting_structure": "a calculated one from the Alexandria database"}, "values": {"refractive_index_at_long_wavelengths": 1.92, "electronic_permittivity": 3.69, "refractive_index_at_589_nm": 1.96, "refractive_index_at_589_nm_by_polarisation": {"across c": 1.97, "along c": 1.95}, "birefringence_at_long_wavelengths": 0.018, "birefringence_at_589_nm": 0.019, "abbe_number": 30, "onset_of_direct_absorption_at_1_per_μm_eV": 4.96, "onset_above_band_gap_eV": 2.09, "onset_of_direct_absorption_at_10_per_μm_eV": 5.29, "direct_absorption_at_589_nm_per_μm": 0, "efficiency_of_an_ideal_solar_cell_0.5_μm_thick_by_direct_absorption_percent": 1.0}, "ground_state": {"method": "r²SCAN+rVV10", "program": "dft", "energy_above_hull_meV_per_atom": 59, "magnetic_order": "antiferromagnetic", "kind_of_order_is_decided_in_this_method": false}, "notes_on_the_results": {"notes": ["Every transition is moved up by 1.91 eV, which makes the least direct gap 2.90 eV, as in HSE06. The band gap in HSE06 is 2.87 eV, and without phonons nothing is absorbed between the two.", "The transition across r²SCAN+rVV10's least direct gap is forbidden or nearly so: its Kane energy 2|p|²/m is under 0.01 eV. No transition at that point up to 3.0 eV higher has a mean Kane energy of 1 eV.", "Direct absorption that is under 1 per μm, but can still matter in a thick piece, begins at the least direct gap of 2.90 eV.", "Some polarisation reaches 1 per μm at 4.68 eV, and each has done so by 4.86 eV. But they don't all reach it at once until 5.14 eV. By axis, it is first reached at 4.86 eV across c and 4.68 eV along c.", "Up to 10 eV, the mean ε₂, smoothed by 0.1 eV, has a peak of 6.5 at 7.9 eV.", "Sunlight (AM1.5G) offers 2.6 mA/cm² above the band gap of 2.87 eV, of which a film 500 nm thick on a mirror, with no reflection at its front, absorbs 0.5. With only the radiative loss of a perfect absorber with that gap, a film's efficiency would be 1.0%. That is as uncertain as the absorption near the edge.", "The shift exceeds the gap that it corrects, so the strength of the absorption near the edge is uncertain. Where that absorption is strong, the index is uncertain too, even at long wavelengths. In a magnet one shift for all transitions is crude, and those within an ion's own shell, which colour many such crystals, are missing. With Tl and Pu, spin–orbit coupling could lower the edge by anything from almost nothing to about 1.2 eV, and no value from this spectrum is corrected for that. If p, d or f levels of Tl and Pu form a band edge, spin–orbit coupling mixes them, which can brighten a weak or forbidden transition, though not one that parity forbids, and can shrink the spread between polarisations. r²SCAN+rVV10 misplaces the f levels of Pu, so the transitions from or to them are unreliable.", "The remaining notes are on the crystal's structure and ground state.", "The crystal's relaxation began in space group C2/m with 8 atoms in the primitive cell, and ended within 0.03 Å of the higher symmetry of space group R-3m.", "The crystal's strongest bonds, judged by their lengths, formed layers before its relaxation, and now form a three-dimensional network.", "The ground state's moments on plutonium are the spins alone, without the orbital moments that spin–orbit coupling brings. The real moments on plutonium, and their order, may be quite different, or they may vanish."]}, "run_times": {"this_property": ["HSE06 single point with band energies (16 atoms, 25 k-points, bands at 7 k-points, spin-polarised): 15 min on 16 vCPUs (Intel Xeon).", "HSE06 single point with band energies (16 atoms, 25 k-points, bands at 7 k-points, spin-polarised): 3.5 min on 32 vCPUs (Intel Xeon).", "PBEsol+U single point, 2 runs (16 atoms, 9 k-points, spin-polarised): 15 to 18 s each on 4 vCPUs (Intel Xeon).", "PBEsol+U search for the lowest filling of the orbitals (16 atoms, 9 k-points, spin-polarised, light settings): 1.8 min on 4 vCPUs (Intel Xeon).", "r²SCAN+rVV10 single point with independent-particle optics, 2 runs (16 atoms, 96 k-points, spin-polarised): 3.9 min (1 k-point for the optics, 50 empty bands) and 23 min (110 empty bands, k·p interpolation between the k-points) on 16 vCPUs (Intel Xeon).", "Together these used 13 vCPU-hours."]}}